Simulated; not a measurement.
{"formula": "BaLaMgRuO6", "space_group": "I-4", "property": "surface energy and band edges", "of": {"face": "(1 1 0)", "terminations": ["BaLaO2, with O at 1.65 Å beneath it as cut", "O, with MgRuO2 at 0.33 Å beneath it as cut"]}, "method": {"name": "r²SCAN on a slab", "program": "dft"}, "notes": ["Those differ slightly, which adds to the error of any difference between the runs, and can by itself fail a check.", "The cut breaks 12.5 Ba–O (2.70 to 2.99 Å), 12.5 La–O (2.51 to 3.15 Å), 3.1 Mg–O (2.07 Å) and 3.1 Ru–O (1.96 Å) bonds per nm², for the two new faces together.", "The slab's two sides differ, so its energy and stress are their means, and any pair of numbers is in the order of the terminations.", "The slab is bare and stoichiometric. A learned potential (PET-OMat) chose its cut.", "The remaining notes are on the crystal's structure and ground state.", "r²SCAN can choose the wrong magnetic order, or give one to a crystal that really has none."], "caution": "Some of these results are doubtful; see the notes after them.", "structure": {"cell": {"a": 5.605, "c": 8.063}, "sites": [["Ba", "2a", 0, 0, 0], ["La", "2b", 0, 0, 0.5], ["Mg", "2c", 0, 0.5, 0.25], ["Ru", "2d", 0, 0.5, 0.75], ["O", "4f", 0, 0.5, 0.5074], ["O", "8g", 0.2007, 0.215, 0.7346]], "relaxed_in": "r²SCAN", "starting_structure": "a calculated one from the Materials Project", "slab": {"atoms": 60, "thickness_A": 23.8, "surface_cell": {"a": 5.65, "b": 5.65, "gamma": 89.0}}}, "values": {"mean_surface_energy_J_per_m2": null, "ionisation_energy_eV": null, "electron_affinity_eV": null}, "ground_state": {"method": "r²SCAN", "program": "dft", "energy_above_hull_meV_per_atom": 14, "magnetic_order": "antiferromagnetic"}, "notes_on_the_results": {"notes": ["As cut, the slab has an electric field inside, from a polar cut or from charge that passes between its sides, and it wasn't relaxed. Another termination of this face needn't have one. Such a field tilts a slab's levels, and makes its energy depend on its thickness. So its figures are unreliable, and none is given as a value.", "The remaining notes are on the crystal's structure and ground state.", "Without a U, the gap in r²SCAN of a compound with moments on an open d shell can be several times too narrow.", "The ground state leaves out spin–orbit coupling, which is strong on Ru, and can change or remove the moments, and with them the order and any gap."], "on_the_method": {"known_error": "None applies, since it gives no value."}}, "run_times": {"this_property": ["The learned potential PET-OMat, first guess at the structure, which DFT may not use (20 atoms): 10 s on 4 vCPUs (Intel Xeon).", "The learned potential PET-OMat, screening and relaxations of candidate slabs, 5 runs: from 1.8 min (at most 96 atoms, 1 face) to 7.4 min (at most 200 atoms, 6 faces) on 16 vCPUs, summing to 17 min.", "r²SCAN relaxation in a fixed cell (80 atoms, 4 k-points, spin-polarised, cell with vacuum, 6 steps): 6 s on one H100 GPU.", "r²SCAN relaxation in a fixed cell (80 atoms, 4 k-points, spin-polarised, cell with vacuum, 6 steps): 1.8 min on 16 vCPUs (Intel Xeon).", "r²SCAN single point (80 atoms, 6 k-points, spin-polarised, cell with vacuum): 6 s on one H100 GPU.", "r²SCAN single point, 2 runs (20 atoms, spin-polarised): 87 s (144 k-points) and 97 s (54 k-points) on 4 vCPUs.", "r²SCAN single point, 3 runs (spin-polarised): from 86 s (20 atoms, 900 k-points) to 2.6 min (20 atoms, 833 k-points) on 16 vCPUs, summing to 5.7 min.", "r²SCAN relaxation in a fixed cell, 5 runs (spin-polarised, cell with vacuum): from 2.3 min (120 atoms, 4 k-points, 5 steps) to 15 min (100 atoms, 28 k-points, 7 steps) on 16 vCPUs, summing to 29 min.", "r²SCAN single point, 16 runs (spin-polarised): from 11 s (20 atoms, 54 k-points) to 19 min (100 atoms, 60 k-points, cell with vacuum) on 16 vCPUs, summing to 78 min.", "r²SCAN single point (100 atoms, 60 k-points, spin-polarised, cell with vacuum): 13 min on 32 vCPUs (Intel Xeon).", "r²SCAN single point with band energies, 2 runs (120 atoms, bands at 14 k-points, spin-polarised, cell with vacuum): 4.3 min (6 k-points) and 6.5 min (12 k-points) on 16 vCPUs (AMD EPYC).", "r²SCAN single point with band energies (20 atoms, 30 k-points, bands at 1 k-point, spin-polarised): 22 s on 4 vCPUs (AMD EPYC).", "HSE06 single point with band energies (20 atoms, 30 k-points, bands at 5 k-points, spin-polarised): 51 s on 16 vCPUs (AMD EPYC).", "HSE06 single point, 3 runs (spin-polarised, cell with vacuum): from 5.8 min (80 atoms, 4 k-points) to 13 min (60 atoms, 12 k-points) on 16 vCPUs (AMD EPYC), summing to 25 min.", "r²SCAN single point, 3 runs (spin-polarised, cell with vacuum): from 7.1 min (60 atoms, 16 k-points) to 2.3 h (60 atoms, 100 k-points) on 16 vCPUs (AMD EPYC), summing to 2.8 h.", "r²SCAN single point (100 atoms, 49 k-points, spin-polarised, cell with vacuum): 87 min on 32 vCPUs (Intel Xeon).", "Together these used 143 vCPU-hours and 12 s of an H100.", "These runs were for 7 cuts of its faces together."]}}